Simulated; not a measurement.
{"formula": "CsPd2Bi", "space_group": "Pmmn", "property": "plasma frequency and Fermi velocity", "method": {"name": "r²SCAN+rVV10", "program": "The DFT code and BoltzTraP2 26.3.1", "known_error": "In our tests on 28 metals, its plasma frequencies missed the measured ones by 13% in the median and were mostly too high, most of all in the magnets Fe and FeSn, at 1.7 and 2.6 times the measured."}, "notes": ["BoltzTraP2 interpolated the bands from 1001 irreducible k-points. The sums over the Fermi surface are at 300 K, without spin–orbit coupling. The plasma frequency is Drude's, unscreened. All electrons are taken to have one mean free path λ, which isn't calculated. Correlations that make electrons heavier are left out."], "structure": {"origin_choice": 2, "cell": {"a": 4.736, "b": 7.347, "c": 6.895}, "sites": [["Cs", "2a", 0.25, 0.25, 0.1179], ["Pd", "4e", 0.25, 0.0616, 0.5848], ["Bi", "2b", 0.25, 0.75, 0.368]], "relaxed_in": "r²SCAN+rVV10", "starting_structure": "a calculated one from the Alexandria database"}, "values": {"plasma_frequency_eV": 3.95, "rms_fermi_velocity_1e5_m_per_s": 5.59, "resistivity_times_mean_free_path_1e-16_ohm_m2": 20.7, "lowest_plasma_frequency_eV": 0.7, "highest_plasma_frequency_eV": 5.19, "resistivity_times_mean_free_path_along_best_axis_1e-16_ohm_m2": 11.7, "resistivity_times_mean_free_path_along_worst_axis_1e-16_ohm_m2": 287}, "ground_state": {"method": "r²SCAN+rVV10", "program": "dft", "energy_above_hull_meV_per_atom": 35, "magnetic_order": "none"}, "notes_on_the_results": {"notes": ["The plasma frequency is 5.19 eV along a, 4.41 along b and 0.70 along c, with a root mean square of 3.95. On their own k-mesh, these sums have 0.57 states per eV and atom at the Fermi level.", "The resistivity times λ is 11.7 × 10⁻¹⁶ Ω m² along a, 17.9 along b and 287 along c, with a harmonic mean of 20.7."]}, "run_times": {"this_property": ["r²SCAN+rVV10 single point with band energies, 7 runs (8 atoms, 180 k-points): from 5 s (bands at 69 k-points) to 17 s (bands at 1,001 k-points) on 16 vCPUs (AMD EPYC), summing to 66 s.", "BoltzTraP2, band interpolation and Boltzmann transport, 4 runs (8 atoms, 4 bands): from 3 s (69 irreducible k-points) to 7 s (1,001 irreducible k-points) on 4 vCPUs (Intel Xeon), summing to 19 s.", "Together these used 19 vCPU-minutes."]}}